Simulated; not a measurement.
{"material": "amorphous Si₆₅Al₁₈B₁₇ oxynitride with 64% N", "family": "silicate glasses and oxynitrides", "design": {"base": "Si", "second": "B", "second_percent": 17, "third": "Al", "third_percent": 18, "fourth": null, "fourth_percent": 0, "nitrogen": 64}, "nominal_atomic_percent": {"Al": 7.55, "B": 7.14, "N": 37.14, "O": 20.89, "Si": 27.28}, "method": "One cell of this glass, which learned potentials quenched from the melt and DFT then relaxed. One cell's values scatter about the glass's. Springs kept the hot anions from pairing. So fast a quench leaves more disorder than a real glass has, and the composition may really crystallise or unmix. VASP then calculated the cells in r²SCAN+rVV10 at one k-point, without spin. A cell counts as relaxed if no force is over 0.15 eV/Å. A learned potential proposes how the ions follow a strain or a field, and directions in which it slides are pinned. That can leave one cell's modulus a fifth too high. The moduli are Voigt's averages, an upper bound. Neighbours are counted within 1.32 times the cation's usual distance to its three nearest anions, and their means are over the cations. The mean bond length averages each kind of bond's median. The formation energy is from the elements' crystals and molecules, whose runs had their own cutoff and k-meshes, with no correction. The electrons' responses are plain r²SCAN's. The spectrum is of independent electrons on a finer mesh, with the empty bands raised by HSE06's shift. Tauc's line is fitted where α is 30,000 to 200,000 per cm, and no gap is given where it ends well below the cells' lowest transitions. The index is at 633 nm, from ε∞ in a finite field, with that spectrum's dispersion.", "check_against_measurements": {"summary": "Against measurements on dense films and bulk glasses of oxides and oxynitrides, this method's mean error, and its root-mean-square error in a change, were: density 1% low and 5% (45 cases); Young's modulus 18% low and 21% (29 cases); index 1% high and 3% (34 cases); dielectric constant κ 3% low and 37% (76 cases); Tauc gap 13% low and 23% (31 cases, and 1 with no value). Over amorphous materials of all sorts, they were 1% high and 2% for 50 bond lengths, and 1% high and 13% for 53 coordination numbers. No formation energy or thermal conductivity was compared.", "properties": {"density": {"bar": "met", "least_change_taken_as_resolved": "12%"}, "Young's modulus": {"bar": "missed, with an error in a change of 21% (23% among films), against a bar of 11% and 64% for predicting no change", "least_change_taken_as_resolved": "26%"}, "refractive index": {"bar": "missed, with an error in a change of 4.1% among films, against a bar of 3.5% and 19% for predicting no change", "least_change_taken_as_resolved": "7%"}, "dielectric constant κ": {"bar": "missed, with an error in a change of 37% (45% among films), against a bar of 15% and 90% for predicting no change", "least_change_taken_as_resolved": "57%"}, "Tauc gap": {"bar": "missed, with an error in a change of 23%, against a bar of 9% and 39% for predicting no change", "least_change_taken_as_resolved": "26%"}, "mean bond length": {"bar": "missed, with an error in a change of 2.7% among films, against a bar of 2% and 22% for predicting no change", "least_change_taken_as_resolved": "4%"}, "mean coordination number": {"bar": "missed, with an error in a change of 13% (15% among films), against a bar of 10% and 69% for predicting no change", "least_change_taken_as_resolved": "17%"}}}, "caution": "Some of these results are doubtful; see the notes after them.", "atoms_in_the_cell": {"Al": 8, "B": 7, "N": 37, "O": 21, "Si": 27}, "density_g_per_cm3": 2.756, "youngs_modulus_gpa": 168.608, "mean_coordination": 3.881, "mean_bond_length_angstrom": 1.714, "formation_energy_ev_per_atom": -1.677, "static_dielectric_constant": 7.237, "refractive_index": 1.839, "tauc_gap_ev": 4.922, "bulk_modulus_gpa": 115.735, "shear_modulus_gpa": 67.057, "electronic_dielectric_constant": 3.306, "hse06_gap_between_levels_at_gamma_ev": 4.667, "failures": [], "structure_from_the_learned_potential": {"cubic_cell_side_angstrom": 10.494, "positions_angstrom": {"Al": [[9.256, 7.985, 7.324], [2.113, 2.811, 1.443], [5.515, 9.985, 5.068], [5.472, 3.733, 9.1], [5.996, 6.942, 8.406], [1.154, 7.775, 0.329], [1.573, 6.445, 8.145], [9.046, 9.974, 5.327]], "B": [[6.68, 1.766, 7.841], [5.094, 7.393, 3.7], [0.599, 1.256, 8.593], [9.564, 6.554, 1.61], [1.174, 3.527, 8.168], [3.367, 7.135, 2.339], [6.814, 8.817, 6.817]], "N": [[9.873, 7.316, 2.866], [0.388, 3.588, 0.934], [2.289, 5.764, 6.599], [6.473, 3.427, 4.574], [2.118, 9.201, 9.884], [6.445, 7.472, 3.061], [7.094, 0.574, 8.064], [7.561, 9.662, 1.3], [5.376, 9.164, 6.88], [5.245, 1.333, 5.021], [9.718, 1.688, 7.984], [3.038, 8.68, 7.36], [8.21, 5.995, 1.34], [4.568, 8.287, 4.659], [8.092, 5.561, 4.092], [1.28, 4.73, 9.082], [4.034, 3.656, 5.986], [0.687, 3.575, 6.799], [4.922, 8.238, 9.444], [8.697, 3.18, 2.867], [2.575, 6.702, 9.743], [8.837, 9.609, 3.546], [10.164, 1.08, 5.25], [6.19, 2.984, 7.531], [0.924, 1.843, 2.725], [4.103, 6.301, 3.104], [0.093, 6.377, 0.646], [6.363, 1.751, 2.203], [4.063, 3.163, 3.205], [2.862, 7.955, 1.447], [4.883, 6.423, 6.946], [0.108, 9.522, 1.218], [2.696, 1.22, 0.653], [3.947, 4.55, 8.653], [7.435, 7.833, 7.634], [0.412, 7.837, 8.139], [3.225, 4.411, 0.998]], "O": [[9.375, 7.818, 5.514], [0.992, 9.773, 3.796], [1.191, 0.157, 7.827], [4.971, 10.464, 0.708], [6.5, 5.398, 9.468], [2.402, 1.531, 4.834], [0.023, 5.623, 5.042], [7.248, 9.519, 5.637], [0.341, 0.818, 9.99], [9.271, 9.751, 7.083], [9.141, 4.88, 9.536], [1.513, 2.365, 8.723], [8.941, 1.452, 1.143], [8.847, 3.346, 5.729], [4.123, 0.401, 8.805], [1.903, 4.104, 4.416], [5.964, 4.871, 2.173], [5.043, 2.43, 10.17], [6.059, 9.93, 3.223], [7.429, 3.496, 0.35], [8.864, 9.947, 9.564]], "Si": [[10.131, 2.641, 2.08], [7.134, 5.94, 2.696], [4.303, 4.676, 2.325], [1.566, 9.132, 8.127], [9.057, 10.281, 0.617], [4.172, 1.097, 10.291], [5.565, 2.318, 3.62], [3.816, 5.081, 7.001], [9.432, 6.614, 4.416], [7.709, 2.545, 1.63], [1.482, 0.063, 0.327], [8.101, 3.849, 4.396], [2.91, 5.016, 9.896], [0.994, 0.942, 4.19], [0.085, 4.848, 10.344], [5.542, 2.832, 5.944], [3.084, 3.017, 4.673], [7.414, 8.954, 2.899], [10.311, 9.046, 2.901], [7.813, 5.045, 10.428], [3.471, 8.045, 10.274], [6.187, 0.129, 1.7], [4.229, 7.877, 6.3], [9.986, 2.35, 6.407], [4.412, 9.406, 8.252], [8.732, 0.332, 8.199], [1.208, 4.8, 5.722]]}}, "structure_relaxed_by_dft": {"cubic_cell_side_angstrom": 10.469, "positions_angstrom": {"Al": [[9.235, 7.969, 7.303], [2.102, 2.808, 1.437], [5.494, 9.953, 5.043], [5.472, 3.724, 9.084], [5.981, 6.931, 8.387], [1.164, 7.761, 0.325], [1.568, 6.434, 8.13], [9.025, 9.937, 5.303]], "B": [[6.665, 1.748, 7.842], [5.079, 7.379, 3.687], [0.581, 1.257, 8.588], [9.553, 6.537, 1.606], [1.177, 3.514, 8.152], [3.346, 7.11, 2.348], [6.801, 8.787, 6.785]], "N": [[9.863, 7.287, 2.867], [0.382, 3.578, 0.924], [2.285, 5.767, 6.584], [6.462, 3.406, 4.563], [2.123, 9.185, 9.864], [6.426, 7.456, 3.043], [7.049, 0.547, 8.088], [7.555, 9.645, 1.29], [5.367, 9.139, 6.86], [5.224, 1.323, 5.014], [9.676, 1.687, 7.974], [3.031, 8.681, 7.334], [8.194, 5.983, 1.329], [4.54, 8.275, 4.632], [8.071, 5.551, 4.081], [1.28, 4.729, 9.054], [4.025, 3.649, 5.972], [0.699, 3.557, 6.784], [4.926, 8.225, 9.418], [8.67, 3.167, 2.863], [2.584, 6.693, 9.715], [8.825, 9.591, 3.524], [10.135, 1.07, 5.238], [6.188, 2.966, 7.516], [0.922, 1.832, 2.713], [4.082, 6.273, 3.114], [0.107, 6.362, 0.645], [6.337, 1.743, 2.185], [4.044, 3.148, 3.196], [2.866, 7.941, 1.452], [4.877, 6.414, 6.92], [0.127, 9.494, 1.225], [2.691, 1.223, 0.653], [3.94, 4.527, 8.63], [7.42, 7.802, 7.599], [0.406, 7.823, 8.133], [3.214, 4.4, 0.995]], "O": [[9.364, 7.823, 5.493], [1.007, 9.746, 3.794], [1.172, 0.162, 7.82], [4.945, 10.425, 0.706], [6.479, 5.396, 9.442], [2.394, 1.524, 4.833], [0.007, 5.612, 5.061], [7.228, 9.494, 5.594], [0.321, 0.806, 9.992], [9.232, 9.733, 7.058], [9.12, 4.877, 9.491], [1.505, 2.357, 8.725], [8.914, 1.451, 1.132], [8.833, 3.349, 5.717], [4.104, 0.411, 8.781], [1.893, 4.102, 4.406], [5.951, 4.852, 2.171], [5.044, 2.425, 10.155], [6.034, 9.908, 3.206], [7.415, 3.492, 0.336], [8.85, 9.893, 9.535]], "Si": [[10.103, 2.634, 2.071], [7.116, 5.929, 2.682], [4.287, 4.66, 2.322], [1.562, 9.117, 8.112], [9.065, 10.258, 0.606], [4.16, 1.099, 10.27], [5.547, 2.302, 3.607], [3.812, 5.075, 6.983], [9.407, 6.601, 4.407], [7.68, 2.543, 1.624], [1.486, 0.064, 0.344], [8.08, 3.846, 4.386], [2.909, 5.009, 9.867], [0.99, 0.938, 4.18], [0.086, 4.839, 10.314], [5.531, 2.823, 5.934], [3.074, 3.011, 4.665], [7.397, 8.935, 2.889], [10.298, 9.015, 2.902], [7.797, 5.041, 10.394], [3.48, 8.034, 10.255], [6.176, 0.121, 1.679], [4.206, 7.865, 6.275], [9.959, 2.342, 6.395], [4.411, 9.395, 8.231], [8.694, 0.321, 8.186], [1.207, 4.796, 5.716]]}}, "notes_on_the_results": {"known_limit": "Over the 6 cells of amorphous Si₆₅Al₁₈B₁₇ oxynitride with 64% N, 3 of the 43 B atoms have only two neighbours. The learned potential's fast quench often leaves such atoms, so boron's coordination here, and the properties that depend on it, needn't be a real glass's."}, "run_times": ["melt and quench on the learned potential PET-MAD-S 1.6 (with VASP's single points, to correct its pressure), 6 runs (98 to 100 atoms): 3,863 to 6,950 s each on 4 vCPUs (AMD EPYC, Intel Xeon).", "r²SCAN+rVV10 relaxation in VASP, 6 runs (98 to 100 atoms): 187 to 362 s each on 16 vCPUs (AMD EPYC).", "r²SCAN response to a field in VASP, 4 runs (98 to 100 atoms): 399 to 912 s each on 16 vCPUs (AMD EPYC, Intel Xeon).", "r²SCAN+rVV10 force constants in VASP, 4 runs (98 to 100 atoms): 431 to 586 s each on 16 vCPUs (AMD EPYC, Intel Xeon).", "r²SCAN+rVV10 elastic constants in VASP, 6 runs (98 to 100 atoms): 522 to 1,029 s each on 16 vCPUs (AMD EPYC, Intel Xeon).", "HSE06 levels in VASP, 4 runs (98 to 100 atoms): 72 to 126 s each on 16 vCPUs (AMD EPYC, Intel Xeon).", "r²SCAN optical spectrum in VASP, 4 runs (98 to 100 atoms): 351 to 690 s each on 16 vCPUs (AMD EPYC)."]}